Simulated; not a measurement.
{"formula": "La2FeGe3", "space_group": "Fmmm", "property": "altermagnetism and spin splitting", "method": {"name": "r²SCAN", "program": "dft", "known_error": "Its classing of a given order agreed with a second analysis for all 137 antiferromagnets in our tests, so it is as sure as the calculated order and structure."}, "notes": ["In the calculated order, spins are opposed in all of the Fe–Fe pairs at 4.85 Å and in none at 4.95 Å. The real crystal's pattern can be another.", "The remaining notes are on the crystal's structure and ground state.", "r²SCAN puts the magnetic metals Cr, Fe and Co too low in energy beside many of their compounds, so one that has been made can seem unstable, most of all where that element is among its competing phases.", "r²SCAN can give a metal moments that are too large, or that the real one lacks, and can choose the wrong order."], "structure": {"cell": {"a": 8.539, "b": 8.775, "c": 14.707}, "sites": [["La", "8f", 0.25, 0.25, 0.25], ["La", "8h", 0, 0.2442, 0], ["Fe", "8i", 0, 0, 0.335], ["Ge", "8i", 0, 0, 0.1732], ["Ge", "16n", 0.2393, 0, 0.4139]], "relaxed_in": "r²SCAN", "starting_structure": "a calculated one from the Alexandria database"}, "values": {"is_altermagnet": false, "largest_spin_moment_within_a_sphere_μB": 2.54}, "ground_state": {"method": "r²SCAN", "program": "dft", "energy_above_hull_meV_per_atom": 31, "magnetic_order": "antiferromagnetic"}, "notes_on_the_results": {"notes": ["It isn't an altermagnet, since a translation takes one spin's atoms to the other's, which makes the two spins' bands the same at every k-point. None of the orders that were searched is one."]}}